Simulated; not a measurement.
{"property": "formation energy and charge levels of a defect in a 2D semiconductor or insulator", "host": "monolayer ZrS₂ (1T)", "formula": "ZrS2", "defect": "vanadium (V) on a site of Zr beside a vacancy on a site of S", "symbol": "V_Zr–v_S", "series": ["Atoms on a site of Zr, beside a vacancy on a site of S, in monolayer ZrS₂, with what is put in changing", "Monolayers with V on the site of a cation beside a vacancy on the site of an anion, with the host changing"], "method": "Plane-wave PAW DFT in our DFT code, on a free-standing monolayer that repeats only in its plane, with no symmetry and no vibrations. r²SCAN+rVV10 made 64 rough relaxations in a cell of 36 sites at one k-point, from different sites, remade bonds, random moves and net spins, and from the lowest neutral shapes among 120 relaxations in a learned potential. The search had no starts from the learned potential PET-MAD. In 3,051 other cases its starts gave a neutral form over 0.1 eV (4% of a typical gap) below the other first starts' in 1.0%, and such a form of another defect in 2.4%. That test covered only neutral states. r²SCAN+rVV10 relaxed the lowest few at each charge in the main cell of 108 sites at Γ, and HSE06, which has no dispersion here, relaxed the lowest few of those, and each charge's shape at the next. r²SCAN+rVV10 also tried HSE06's lowest. rev-vdW-DF2 relaxed only r²SCAN+rVV10's lowest, or failing that HSE06's. Each of these three functionals has its own lattice, which is held. Forces were brought under 0.025 eV/Å. The charges from −2 to +2 were tried. The screened hybrid is a single point on HSE06's structure. It is r²SCAN with a share of exact exchange that follows the sheet's calculated screening, from 9% at short range to 100% at long range. Spin–orbit coupling is only in the values that name it, which are single points with any moment along the normal. Each listed charge's lowest state in the main cell was tested by our DFT code's search for lower electronic states. A charged cell is corrected to a lone defect by our own form of the dielectric-slab correction (after Komsa and others, Phys. Rev. X 4, 031044), with r²SCAN+rVV10's static polarisabilities and the far atoms' potentials.", "lab_check_and_known_error": "This kind missed its lab check for levels, sites and ionisation energies, and passed it for the type of doping. The levels were measured by tunnelling in Mo and W dichalcogenides on substrates, while these sheets are free, and are themselves uncertain by 0.1 to 0.35 eV. With spin–orbit shifts added, HSE06's one-electron levels missed 21 measured depths by 0.30 eV on average (14% of the gap, against a mark of 10%), mostly by being shallower, and ordered 87% of clearly different pairs rightly. Its charge transition levels missed 12 by 0.29 eV (15%), the screened hybrid's by 0.27 (14%), and both ordered only 55% rightly. HSE06 had the measured type of doping in 24 of 26 cases, and the site, shape or spin in 10 of 14, some of them measured on thicker crystals, and two hosts' ionisation energies missed by 3% on average. Before doubtful measurements were set aside those were 25 of 29, 10 of 15 and, for three hosts, 6%. No formation energy was checked against a measurement. In r²SCAN+rVV10, and mostly in Mo and W dichalcogenides, a cell about twice as large moved formation energies and levels by 0.02 eV on average (under 1% of the mean energy or gap), though a shallow carrier's can move by 0.2. In that functional VASP repeated 49 formation energies to 0.02 eV on average (0.7% of their mean size), and 99 levels to under 0.01 eV (0.3% of the gap). In 59 cases from across this kind, a search with three times the starts found an HSE06 state that was over 0.1 eV lower (4% of a typical gap) at 10 of 195 charges, by up to 0.85 eV, though at none in a Mo or W dichalcogenide.", "definitions": "A defect counts as named while its guests stay near their sites and no other atom leaves its own by most of a bond. Other defects of the same atoms, such as swaps, weren't searched in full. Charge transition levels are thermodynamic, between the lowest shapes and spins found at each charge, and include the weakly screened energy of charging a sheet in vacuum. Of the band gaps, only the screened hybrid's and G₀W₀'s have that energy too, so a level just beyond another method's edge (a negative depth) can be inside a free sheet's gap. The screened hybrid's depths can be a few tenths of an eV too large, as its gap is mostly wider than G₀W₀'s and lacks spin–orbit coupling. A substrate or a dielectric would narrow the gap, and make donors and acceptors shallower. A carrier spreads over the cell if its mean weight on the outer half of the atoms is over 60% of that on all. A charge that is only such a carrier isn't counted, and a method that doesn't hold a charge has no value for its levels. A defect that is positive at mid-gap acts as a donor, and one that is negative as an acceptor, while a neutral one may still be a deep trap. There two charges are given where a level lies within 0.1 eV, and a neutral defect's spread carrier counts as given up. The screening length is 2π times the in-plane polarisability. One-electron levels are Kohn–Sham eigenvalues above that method's valence band, aligned by the far atoms with no charge correction. They're among the ten bands on either side of the last filled one, less those that spread over the cell. Without spin or spin–orbit coupling each holds two electrons. HSE06's solid reservoirs have r²SCAN+rVV10's cells, which are scaled to its own minimum unless they hold layers, chains or molecules. In a limit that is rich in one of the host's elements, the monolayer sets the other's, and no further compound is considered. A method in which the monolayer is unstable against its elements has no such limits. Heights count from the bent sheet, and nearest atoms are in Å from the defect's middle, with z along the normal. Moments are Hirshfeld's. A small v is a vacancy.", "notes": ["HSE06 suits metals poorly, so its formation energies that rest on metallic vanadium are less sure, though the levels don't rest on that. In HSE06, r²SCAN+rVV10 and rev-vdW-DF2 that metal has a cohesion of about 3.5, 4.9 and 5.6 eV an atom.", "At the charge -1, HSE06 didn't hold a further electron at the defect.", "At the charge -2, r²SCAN+rVV10 didn't hold a further electron at the defect."], "host_values": {"lattice_constants_Å": {"HSE06": [3.678], "r²SCAN+rVV10": [3.678], "rev-vdW-DF2": [3.664]}, "bonds_in_HSE06_Å": {"Zr–S": [2.56]}, "band_gap_eV": {"HSE06": 2.05, "screened hybrid": 2.86, "r²SCAN+rVV10": 1.54, "rev-vdW-DF2": 1.14, "r²SCAN+rVV10 with spin–orbit coupling": 1.49, "G₀W₀ from r²SCAN, on HSE06's structure": 2.77}, "valence_band_from_the_vacuum_eV": {"HSE06": -7.11, "screened hybrid": -7.51, "r²SCAN+rVV10": -6.8, "rev-vdW-DF2": -6.59, "r²SCAN+rVV10 with spin–orbit coupling": -6.76}, "static_screening_length_in_r²SCAN+rVV10_Å": 122.3, "carriers_trapped_by_the_perfect_sheet": {"about": "In the same cells and methods, the sheet with no defect was searched for a pair of holes or of electrons that traps itself, from joined atoms and broken bonds, and in HSE06 for a single carrier, from a few distortions. A positive depth means that they are lower trapped than in the band, and a negative one that the state is metastable. No barrier to trapping was calculated, and none of this was checked against a measurement.", "states": [{"carriers": "two holes", "structure_in_HSE06": "Of the host's atoms, these have drawn together: S–S from 3.68 to 2.08 Å. Of the host's atoms, these have drawn apart: S–Zr from 2.56 to 3.67 Å (×2). The sheet bends by 0.3 Å across the cell.", "transition": "(+2/0)", "above_the_valence_band_eV": {"HSE06": -0.04, "screened hybrid": 0.24, "r²SCAN+rVV10": -0.44}}]}, "formation_energy_eV_per_formula_unit": {"HSE06": -5.29, "r²SCAN+rVV10": -5.19, "rev-vdW-DF2": -4.7}}, "formation_energy_when_neutral_eV": {"from non-magnetic bcc V, hcp Zr and α-S": {"HSE06": 3.83, "r²SCAN+rVV10": 4.66, "rev-vdW-DF2": 4.65}, "on the two limits": "They are lower bounds, since a guest's own compounds with the host's elements may form first, which can raise them by several eV.", "Zr-rich, with V from non-magnetic bcc V": {"HSE06": 1.18, "r²SCAN+rVV10": 2.07, "rev-vdW-DF2": 2.3}, "S-rich, with V from non-magnetic bcc V": {"HSE06": -1.47, "r²SCAN+rVV10": -0.53, "rev-vdW-DF2": -0.05}}, "energy_to_part_it_into_its_two_neutral_defects_eV": {"HSE06": 2.2, "r²SCAN+rVV10": 1.62, "rev-vdW-DF2": 1.07}, "charge_with_the_Fermi_level_at_mid_gap": {"HSE06": "+1", "screened hybrid": "+1", "r²SCAN+rVV10": "+1", "rev-vdW-DF2": "+1"}, "charges_stable_within_the_gap": {"HSE06": [2, 1, 0], "screened hybrid": [2, 1, 0]}, "charge_transition_levels": [{"transition": "(+2/+1)", "from_the_vacuum_eV": {"HSE06": -6.69, "screened hybrid": -6.62, "r²SCAN+rVV10": -6.42, "rev-vdW-DF2": -6.24, "r²SCAN+rVV10 with spin–orbit coupling": -6.42}, "above_the_valence_band_eV": {"HSE06": 0.42, "screened hybrid": 0.88, "r²SCAN+rVV10": 0.38, "rev-vdW-DF2": 0.36, "r²SCAN+rVV10 with spin–orbit coupling": 0.34}, "below_the_conduction_band_eV": {"HSE06": 1.63, "screened hybrid": 1.98, "r²SCAN+rVV10": 1.16, "rev-vdW-DF2": 0.78, "r²SCAN+rVV10 with spin–orbit coupling": 1.16}}, {"transition": "(+1/0)", "from_the_vacuum_eV": {"HSE06": -5.79, "screened hybrid": -5.85, "r²SCAN+rVV10": -5.81, "rev-vdW-DF2": -5.84, "r²SCAN+rVV10 with spin–orbit coupling": -5.81}, "above_the_valence_band_eV": {"HSE06": 1.31, "screened hybrid": 1.65, "r²SCAN+rVV10": 0.99, "rev-vdW-DF2": 0.75, "r²SCAN+rVV10 with spin–orbit coupling": 0.95}, "below_the_conduction_band_eV": {"HSE06": 0.74, "screened hybrid": 1.2, "r²SCAN+rVV10": 0.55, "rev-vdW-DF2": 0.38, "r²SCAN+rVV10 with spin–orbit coupling": 0.55}}], "agreement_of_the_methods": "HSE06, r²SCAN+rVV10 and rev-vdW-DF2 agree on the sign of the formation energy from the elements, and span 0.83 eV, or 18% of the largest. HSE06, screened hybrid, r²SCAN+rVV10 and rev-vdW-DF2 agree on its charge at mid-gap. From the vacuum, the 4 functionals' (+2/+1) levels span 0.45 eV, or 22% of HSE06's gap. From the vacuum, the 4 functionals' (+1/0) levels span 0.06 eV, or 3% of HSE06's gap.", "states": [{"charge": 2, "method": "HSE06", "net_spin_μB": 1, "structure": "One V lies 0.30 Å along the normal and 0.45 Å sideways from a site of Zr, with 5 S at 2.13, 2.35 (×2) and 2.40 (×2) Å and 4 Zr at 3.43 (×2) and 3.67 (×2) Å. A site of S is empty, and around it Zr–Zr is 4.16 Å, against 3.68 Å in the perfect sheet. The two sites are 2.57 Å apart. The sheet bends by 0.2 Å across the cell.", "largest_moments_μB": ["V 1.08", "S -0.09"], "Bader_charges_e": ["V +1.64"], "one_electron_levels_in_the_gap_eV": {"HSE06": ["1.91 (×2): up, empty, 39% on V, 32% on S, 28% on Zr"], "r²SCAN+rVV10 with spin–orbit coupling": ["0.28: filled", "1.18 (×2): empty"]}, "charge_correction_eV": 1.74, "nearest_atoms": ["V 0.00 -1.29 -0.37", "S 0.00 -3.05 -1.57", "S 1.63 -1.82 1.24", "S -1.62 -1.82 1.24", "S -1.62 0.16 -1.38", "S 1.62 0.16 -1.38", "Zr -2.08 2.47 -0.44", "Zr 2.08 2.47 -0.45", "Zr 1.91 -4.09 0.10", "Zr -1.91 -4.09 0.10", "S -1.82 4.34 1.20", "S 1.83 4.34 1.19", "S -3.57 1.36 1.25", "S 3.57 1.36 1.25", "Zr -3.63 -0.84 -0.09", "Zr 3.63 -0.84 -0.10", "S 0.00 3.35 -1.60"]}, {"charge": 1, "method": "HSE06", "net_spin_μB": 2, "structure": "One V lies 0.23 Å along the normal and 0.32 Å sideways from a site of Zr, with 5 S at 2.31 and 2.43 (×4) Å and 4 Zr at 3.43 (×2) and 3.61 (×2) Å. A site of S is empty, and around it Zr–Zr is 4.19 Å, against 3.68 Å in the perfect sheet. The two sites are 2.56 Å apart. The sheet bends by 0.2 Å across the cell.", "largest_moments_μB": ["V 1.81"], "Bader_charges_e": ["V +1.57"], "one_electron_levels_in_the_gap_eV": {"HSE06": ["0.08: up, filled, 70% on S, 21% on V, 9% on Zr"], "r²SCAN+rVV10 with spin–orbit coupling": ["0.47: filled", "0.52: filled", "1.30: empty"]}, "charge_correction_eV": 0.45, "nearest_atoms": ["V 0.00 -1.22 -0.33", "S 0.00 -3.17 -1.56", "S 1.70 -1.92 1.27", "S -1.70 -1.93 1.27", "S -1.69 0.13 -1.44", "S 1.69 0.13 -1.44", "Zr -2.09 2.41 -0.46", "Zr 2.09 2.41 -0.46", "Zr -1.84 -4.10 -0.02", "Zr 1.84 -4.10 -0.02", "S -1.83 4.28 1.21", "S 1.83 4.28 1.20", "S 3.57 1.31 1.24", "S -3.57 1.31 1.25", "Zr -3.59 -0.91 -0.08", "Zr 3.59 -0.91 -0.09", "S 0.00 3.30 -1.60"]}, {"charge": 0, "method": "HSE06", "net_spin_μB": 3, "structure": "One V lies 0.13 Å along the normal and 0.34 Å sideways from a site of Zr, with 5 S at 2.41 and 2.50 (×4) Å and 4 Zr at 3.32 (×2) and 3.55 (×2) Å. A site of S is empty, and around it Zr–Zr is 4.19 Å, against 3.68 Å in the perfect sheet. The two sites are 2.56 Å apart. The sheet bends by 0.2 Å across the cell.", "largest_moments_μB": ["V 2.47", "Zr 0.07", "Zr 0.07", "S 0.06"], "Bader_charges_e": ["V +1.35"], "one_electron_levels_in_the_gap_eV": {"HSE06": ["0.58 (×2): up, filled, 59% on V, 30% on S, 10% on Zr", "0.67: up, filled, 65% on V, 26% on S, 9% on Zr"], "r²SCAN+rVV10 with spin–orbit coupling": ["0.86 (×2): filled", "0.98: filled"]}, "nearest_atoms": ["V 0.00 -1.23 -0.22", "S 0.00 -3.21 -1.60", "S 1.70 0.15 -1.43", "S -1.70 0.15 -1.43", "S 1.78 -1.97 1.37", "S -1.78 -1.97 1.37", "Zr -2.10 2.40 -0.47", "Zr 2.10 2.40 -0.47", "Zr 1.78 -4.03 -0.05", "Zr -1.78 -4.03 -0.05", "Zr -3.53 -0.90 -0.04", "Zr 3.53 -0.90 -0.04", "S -1.83 4.29 1.20", "S 1.83 4.29 1.20", "S 3.58 1.34 1.26", "S -3.58 1.34 1.26", "S 0.00 3.32 -1.60"]}], "lowest_neutral_shapes_of_the_search": [{"method": "r²SCAN+rVV10, roughly, in the small cell", "above_the_lowest_eV": 0.0, "net_spin_μB": 3, "structure": "One V lies 0.12 Å along the normal and 0.39 Å sideways from a site of Zr, with 5 S at 2.36, 2.46 (×2) and 2.48 (×2) Å and 4 Zr at 3.28, 3.30, 3.55 and 3.57 Å. A site of S is empty, and around it Zr–Zr is 4.17 Å, against 3.68 Å in the perfect sheet. The two sites are 2.57 Å apart."}, {"method": "r²SCAN+rVV10, roughly, in the small cell", "above_the_lowest_eV": 2.09, "net_spin_μB": 3, "structure": "One V lies 1.18 Å from the sheet's middle plane, in a hollow, with 4 S at 2.29 (×2), 2.39 and 2.49 Å and 2 Zr at 2.88 Å. A site of Zr is empty, and around it S–S is 3.48 (×2), 3.50, 3.65 (×2), 3.79 (×2) and 4.46 Å, against 3.58 and 3.68 Å in the perfect sheet. A site of S is empty, and around it Zr–Zr is 4.10 Å, against 3.68 Å in the perfect sheet. The two sites are 2.56 Å apart."}], "run_times": ["r²SCAN+rVV10 single point in our DFT code (36 atoms): 11 s on 4 vCPUs (AMD EPYC).", "r²SCAN+rVV10 rough relaxations of the search, up to eight in turn, in our DFT code, 15 runs (35 atoms): 37 to 1,005 s each on 4 vCPUs (AMD EPYC 9755).", "relaxations with a learned potential, and not DFT (35 atoms): 4 s on one shared H100.", "r²SCAN+rVV10 single point in our DFT code, 5 runs (107 to 108 atoms): 29 to 156 s each on 16 vCPUs (AMD EPYC, AMD EPYC 9755).", "r²SCAN+rVV10 relaxation in our DFT code, 5 runs (107 atoms): 199 to 398 s each on 16 vCPUs (AMD EPYC 9755).", "HSE06 single point in our DFT code (108 atoms): 15 s on one H200.", "HSE06 relaxation in our DFT code, 6 runs (107 atoms): 20 to 45 s each on one H100.", "HSE06 search for a lower electronic state in our DFT code, 3 runs (107 atoms): 40 to 52 s each on one H100.", "r²SCAN+rVV10 search for a lower electronic state in our DFT code, 3 runs (107 atoms): 337 to 581 s each on 16 vCPUs (AMD EPYC 9755, Intel Xeon 6975P-C).", "screened hybrid single point in our DFT code (108 atoms): 24 s on one H100.", "screened hybrid single point with a search for a lower electronic state in our DFT code, 3 runs (107 atoms): 89 to 111 s each on one H100.", "rev-vdW-DF2 single point in our DFT code (108 atoms): 21 s on 16 vCPUs (AMD EPYC).", "rev-vdW-DF2 relaxation with a search for a lower electronic state in our DFT code, 3 runs (107 atoms): 256 to 469 s each on 16 vCPUs (AMD EPYC 9755, Intel Xeon Platinum 8488C).", "r²SCAN+rVV10 spin–orbit single point in our DFT code (108 atoms): 16 s on one H200.", "r²SCAN+rVV10 spin–orbit single point with a search for a lower electronic state in our DFT code, 3 runs (107 atoms): 28 to 38 s each on one H100."]}